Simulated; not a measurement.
{"formula": "YCu2Ge2", "space_group": "I4/mmm", "property": "optical response and colour of a metal", "method": {"name": "r²SCAN", "program": "dft", "known_error": "In our tests on 21 metals, its reflectance near 633 nm missed the measured one by 4 percentage points in the median, but by 19 to 28 in copper, TiN and AuAl₂, and in an earlier test by 38 in VN."}, "notes": ["The spectrum is that of independent particles, without local fields or spin–orbit coupling. The free electrons' damping isn't calculated, but taken as 0.1 eV. The transitions between bands are smeared by 0.1 eV, and their lifetimes, which would smooth peaks and dips, are left out.", "A reflectance is a flat surface's at normal incidence, and the colour is that of its mirror reflection in daylight. They and ε are means over polarisations. The film is free-standing and has that mean ε, and the sunlight is AM1.5G. The sphere is far smaller than the wavelength, and a value for a range is a mean over photon energy. The dip is the lowest clear local minimum from 390 to 750 nm, and its place is only rough.", "r²SCAN puts the filled d bands of Cu too high, so any transitions from them begin too low, in a true metal by some tenths of an eV.", "The lowest plasmon is taken as the first energy at which ε₁ rises through zero with an ε₂ under 2, or under 5 if that zero is sharp. The strongest peak of energy loss can lie far higher. Over 8 eV ε₁ often grazes zero, so the plasmon can be many eV wide, and another zero could have counted. Its energy hasn't been tested against measurement."], "structure": {"cell": {"a": 4.033, "c": 10.257}, "sites": [["Y", "2a", 0, 0, 0], ["Cu", "4d", 0, 0.5, 0.25], ["Ge", "4e", 0, 0, 0.3805]], "relaxed_in": "r²SCAN", "starting_structure": "a calculated one from the Materials Project"}, "values": {"unscreened_plasma_energy_of_free_electrons_eV": 4.78, "least_unscreened_plasma_energy_over_polarisations_eV": 4.52, "polarisation_of_plasmon_and_onset": "none, as they are those of the mean ε", "lowest_plasmon_eV": 16.02, "interband_onset_eV": null, "reflectance_percent": {"450 nm": 49, "550 nm": 47, "633 nm": 50, "650 nm": 51}, "permittivity_at_633_nm": {"ε1": -1.1, "ε2": 16}, "dip_in_reflectance": {"wavelength_nm": 520, "reflectance_percent": 45}, "interband_ε2": {"0.5 eV": 24, "0.75 eV": 25, "1 eV": 29, "1.25 eV": 28, "1.5 eV": 27, "2 eV": 15, "3 eV": 13, "5 eV": 9.4}, "plasmonic_quality_−ε1/ε2_at_633_nm": 0.07, "colour_CIELAB": {"L*": 74, "a*": 4, "b*": -1, "C*": 4}, "sunlight_absorbed_by_an_opaque_piece_percent": 44, "daylight_through_a_10_nm_film_percent": 30, "width_of_hyperbolic_range_eV": 0.0, "absorption_of_a_small_sphere_in_water_um2_per_um3": {"400 to 700 nm": 16, "700 to 1350 nm": 5.7}, "mean_interband_ε2_from_800_to_2500_nm": 27}, "ground_state": {"method": "r²SCAN", "program": "dft", "energy_above_hull_meV_per_atom": 0, "magnetic_order": "none"}, "notes_on_the_results": {"notes": ["The free electrons' plasma energy is 4.78 eV (4.9 across c and 4.5 along c). The mean ε₁ first rises through zero at 0.90 eV, but with an ε₂ of 29 that is too damped to count as a plasmon. The lowest zero that is sharp, or has little loss, is the plasmon at 16.02 eV.", "Up to 8 eV, the mean ε₂ of the transitions between bands has a local peak of 29 at 1.3 eV. It is already over 1 at 0.3 eV, the lowest energy that is looked at, so no onset is given. A clear window, in which it stays under 1 just above the plasmon, is looked for only where the plasmon lies under 5 eV.", "At 633 nm, by axis, ε is 1.3 + 14i across c and −5.9 + 20i along c. Depending on the polarisation, it reflects 46% across c and 60% along c, a contrast of 14 points.", "The absorption of a small sphere of it in water has no strong, clear peak between 0.5 and 5 eV, but rises to 53 μm² per μm³ by 5 eV. The sphere's plasmon needs ε₁ near −3.5 and a small ε₂.", "From 3.10 eV to 4.20 eV, ε₁ is negative for one polarisation and positive for another, and that is the widest of several such stretches. But to count as hyperbolic it has to be larger in size than ε₂ in both, and no such range is 0.05 eV wide. Within that stretch it comes nearest at 3.88 eV, where ε is 1.6 + 11i across c and −1.2 + 10i along c."]}, "run_times": {"this_property": ["r²SCAN single point with independent-particle optics (5 atoms, 864 k-points, 31 empty bands): 3.7 min on 4 vCPUs (AMD EPYC)."]}}